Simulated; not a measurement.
{"formula": "Co3Pt", "space_group": "P6_3/mmc", "property": "dilute substitutional solute", "of": {"solute": "Sb"}, "method": {"name": "r²SCAN supercell, relaxed in a fixed cell and corrected for its strain", "program": "dft", "known_error": "In pure non-magnetic metals, plain r²SCAN missed 22 measured heats of solution by 0.13 eV on average and up to 0.5, 32 changes of volume by 0.6 Å³ and up to 3.8, with transition metals' the worst, and 18 bindings with a vacancy by 0.07 eV and up to 0.2, and all three heats at saturation were 0.3 to 0.7 eV too high; no compound was checked; no magnet was checked in this functional."}, "notes": ["One atom of Sb took the place of one of Pt or Co in a ferromagnetic supercell of 64 atoms that repeats every 9.7 Å, and the atoms were relaxed in the fixed cell. Each of two unlike sites was calculated.", "The values leave out spin–orbit coupling.", "The remaining notes are on the crystal's structure and ground state.", "r²SCAN can give a metal moments that are too large, or that the real one lacks, and can choose the wrong order."], "structure": {"cell": {"a": 5.194, "c": 4.108}, "sites": [["Co", "6h", 0.8433, 0.6866, 0.25], ["Pt", "2c", "1/3", "2/3", 0.25]], "relaxed_in": "r²SCAN", "starting_structure": "a calculated one from the Materials Project"}, "values": {"replaces": "Pt", "heat_of_solution_from_its_element_eV": 0.76, "chemical_potential_of_the_replaced_atom_for_that_heat_from_its_element_eV": -0.47, "heat_of_solution_at_saturation_eV": 1.33, "change_of_volume_Å3_per_solute_atom": 4.6}, "ground_state": {"method": "r²SCAN", "program": "dft", "energy_above_hull_meV_per_atom": 0, "magnetic_order": "ferromagnetic"}, "notes_on_the_results": {"notes": ["Its heat of solution on Pt is 0.76 eV, counted from rhombohedral Sb (space group R-3m). That is for the growth of the host that favours the solute most, with a chemical potential, counted from the element at 0 K, of −0.47 eV for Pt, in equilibrium with elemental Co. The heat would be 0.91 eV on Co, in the growth that favours each. So those differences needn't be site preferences. The Sb prefers the site of Pt to that of Co by 0.25 eV where the host is grown poorest in Pt, and the site of Co to that of Pt by 0.15 eV where it is poorest in Co. At saturation the heat on Pt is 1.33 eV, with chemical potentials, counted from the elements at 0 K, of −0.56 eV for Sb and −0.47 eV for Pt, in equilibrium with elemental Co and solid PtSb₂ from the Materials Project. The higher the heat at saturation, the less dissolves.", "With the Sb on Pt, relaxing moves the nearest atoms: 12 Co by 0.05 Å outwards. The Sb stays on the site, and as nearest neighbours has 12 Co at 2.64 Å. By the cell's stress and the host's bulk modulus, each atom of Sb would swell the crystal by 4.6 Å³, or 38% of a mean atom's volume. For the fixed cell's strain, 0.01 eV has been taken off its energy there. The Sb has next to no moment. It changes the crystal's net moment by −0.84 μB.", "On Co the Sb would change the volume by +9.8 Å³, and has 8 Co at 2.61 to 2.77 Å and 4 Pt at 2.62 to 2.66 Å.", "No site between the atoms was calculated. Each cell was relaxed again after the Sb had been pushed 0.3 Å off its place, so that no symmetry could hold it. That gained no more than 0.02 eV. A lower form may still have been missed. Zero-point motion and the entropy of vibrations are left out."]}, "run_times": {"this_property": ["Choice of a supercell: 2 s on 16 vCPUs (AMD EPYC).", "r²SCAN single point (8 atoms, 1,728 k-points, spin-polarised): 2.2 min on 4 vCPUs (Intel Xeon Platinum 8259CL).", "r²SCAN single point (8 atoms, 1,728 k-points, spin-polarised): 62 s on 4 vCPUs (Intel Xeon).", "r²SCAN single point, 3 runs (spin-polarised): from 27 s (8 atoms, 1,728 k-points) to 20 min (64 atoms, 6×6×6 k-mesh) on 16 vCPUs (Intel Xeon), summing to 32 min.", "r²SCAN relaxation in a fixed cell, 6 runs (64 atoms, 3×3×3 k-mesh, spin-polarised): from 2.7 min (4 steps) to 11 min (5 steps) on 16 vCPUs (Intel Xeon), summing to 32 min.", "Together these used 17 vCPU-hours.", "Its runs, timed or not, include those on the perfect crystal, but not any shared ones behind its elements' energies and its competing phases."]}}